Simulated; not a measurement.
{"formula": "Th2Se5", "space_group": "Pbcn", "property": "the band gap in LAK, TASK, mTASK or HLE17, semilocal stand-ins for a hybrid", "method": {"name": "a meta-GGA made for gaps, starting from the crystal as relaxed in r²SCAN", "program": "VASP 6.6.1", "settings": {"functional": "LAK"}, "run_in": "LAK", "in_general": "Each meta-GGA is self-consistent on the ground state's structure and magnetic order, without spin–orbit coupling. Against measured gaps, our mean signed errors for s–p semiconductors and for insulators over 4.5 eV were: TASK +0.1 and −0.5 eV, mTASK +0.4 and +0.5, LAK −0.2 and −2.4, HLE17 −0.3 and −1.7, and r²SCAN −0.6 and −2.5. All were low for oxides with empty d shells, and TASK averaged −0.7 in oxides and fluorides. VASP gives the levels, and our own scripts find the band edges. Any check in GPAW calls Libxc through a wrapper of our own for LAK and HLE17, and makes some of its PAW files afresh."}, "structure": {"cell": {"a": 8.029, "b": 10.722, "c": 8.041}, "sites": [["Th", "8d", 0.262, 0.1471, -0.0129], ["Se", "4c", 0, 0.7496, 0.25], ["Se", "8d", 0.11, 0.1021, 0.3596], ["Se", "8d", 0.1325, 0.3927, 0.1162]], "relaxed_in": "r²SCAN", "starting_structure": "a measured one from the Crystallography Open Database"}, "values": {"band_gap_in_LAK_in_eV": 1.16, "excess_of_the_least_direct_gap_over_the_band_gap_in_LAK_in_eV": 0.03}, "notes_on_the_results": {"notes": ["Band gap in LAK, by VASP, on the structure that r²SCAN gave: 1.16 eV, indirect, from a point near k = (0.43, 0.49, 0.08) to a point near k = (0.43, 0, 0.08). At their nearest, the two edges' k-points lie 0.29 Å⁻¹ apart. The least direct gap is 1.19 eV, at a point near k = (0.43, 0, 0.08). Here k is in the reciprocal axes of the conventional cell.", "Band gap in r²SCAN itself, by our DFT code in the ground state: 1.04 eV, indirect, from a point near k = (0.43, 0.49, 0.08) to a point near k = (0.43, 0, 0.08)."]}, "run_times": {"this_calculation": ["VASP, LAK ground state and band-edge search (28 atoms, 3×3×3 k-mesh): 61 min on 16 vCPUs (AMD EPYC)."]}}